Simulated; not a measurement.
{"formula": "TlFeI3", "space_group": "Pnma", "property": "refractive index and optical absorption", "method": {"name": "r²SCAN+U+rVV10 by independent particles, moved to HSE06's gap, without excitons, local fields, phonons or spin–orbit coupling", "program": "dft", "known_error": "We have no test on magnets, and in our tests on 54 other crystals with direct gaps over 1.2 eV, it missed the refractive index measured below the gap by 3% on average."}, "notes": ["In a magnet one shift for all transitions is crude, and those within an ion's own shell, which colour many such crystals, are missing. If p, d or f levels of Tl and I form a band edge, spin–orbit coupling mixes them, which can brighten a weak or forbidden transition, though not one that parity forbids.", "Spin–orbit coupling, which is left out, narrows the band gap by an estimated 0.28 eV, and may move the onsets by as much.", "The onsets share the error of HSE06's gap. In our tests on 44 magnetic insulators of 3d metals, HSE06 missed the measured gap, mostly an edge of absorption, by 0.7 eV on average, and was usually too wide.", "Coordinates of k are in the reciprocal axes of the conventional cell.", "The remaining notes are on the crystal's structure and ground state.", "In our tests on five chlorides and bromides, the gap in r²SCAN with a U was up to 1.5 eV too narrow.", "With spin–orbit coupling a gap in r²SCAN+U+rVV10 is usually too narrow, so it needn't be nearer the real one than the gap without.", "r²SCAN+U+rVV10 can choose the wrong magnetic order, or give one to a crystal that really has none."], "caution": "The crystal's structure or ground state is in some doubt; see the notes after the results.", "structure": {"cell": {"a": 9.966, "b": 4.266, "c": 15.858}, "sites": [["Tl", "4c", 0.0512, 0.25, 0.1715], ["Fe", "4c", 0.3392, 0.25, 0.947], ["I", "4c", 0.223, 0.25, 0.7895], ["I", "4c", 0.3286, 0.25, 0.507], ["I", "4c", 0.4767, 0.25, 0.104]], "relaxed_in": "r²SCAN+U+rVV10 (U = 2.5 eV on Fe)", "starting_structure": "a measured one from the Crystallography Open Database"}, "values": {"refractive_index_at_long_wavelengths": 2.35, "electronic_permittivity": 5.52, "refractive_index_at_589_nm": 2.48, "refractive_index_at_589_nm_by_polarisation": {"along a": 2.48, "along b": 2.45, "along c": 2.52}, "birefringence_at_long_wavelengths": 0.054, "birefringence_at_589_nm": 0.069, "abbe_number": 13, "onset_of_direct_absorption_at_1_per_μm_eV": 3.28, "onset_above_band_gap_eV": 0.48, "onset_of_direct_absorption_at_10_per_μm_eV": 3.63, "direct_absorption_at_589_nm_per_μm": 0, "efficiency_of_an_ideal_solar_cell_0.5_μm_thick_by_direct_absorption_percent": 2.1}, "ground_state": {"method": "r²SCAN+U+rVV10", "program": "dft", "energy_above_hull_meV_per_atom": 0, "magnetic_order": "antiferromagnetic"}, "notes_on_the_results": {"notes": ["Every transition is moved up by 0.78 eV, which makes the least direct gap 3.10 eV, as in HSE06. The band gap in HSE06 is 2.80 eV, and without phonons nothing is absorbed between the two.", "The transition across r²SCAN+U+rVV10's least direct gap, at a point near k = (0.11, 0, 0), is forbidden or nearly so: its Kane energy 2|p|²/m is under 0.01 eV. The first transition at that point whose mean Kane energy is 1 eV or more lies 1.44 eV higher.", "The polarisations' onsets lie close together: their spread, from where one reaches 1 per μm to where all do, is 0.07 eV.", "Up to 10 eV, the mean ε₂, smoothed by 0.1 eV, has peaks of 9.5 at 5.3 eV and 5.3 at 8.0 eV.", "Sunlight (AM1.5G) offers 3.1 mA/cm² above the band gap of 2.80 eV, of which a film 500 nm thick on a mirror, with no reflection at its front, absorbs 0.9 by direct transitions. With only the radiative loss of a perfect absorber with that gap, a film's efficiency would be 2.1%. With so indirect a gap a real film also absorbs with a phonon's help, as silicon does, and could be far more efficient.", "The remaining notes are on the crystal's structure and ground state.", "The ground state's band edges weren't searched for again with spin–orbit coupling, so its gap with that may be too wide."]}, "run_times": {"this_property": ["HSE06 single point with band energies (20 atoms, 18 k-points, bands at 9 k-points, spin-polarised): 2.0 min on 32 vCPUs (AMD EPYC).", "r²SCAN+U+rVV10 single point with independent-particle optics (20 atoms, 60 k-points, 30-point k-mesh for the optics, 296 bands, k·p interpolation between the k-points, spin-polarised): 2.5 min on 16 vCPUs (AMD EPYC).", "r²SCAN+U+rVV10 single point with independent-particle optics (20 atoms, 60 k-points, 1 k-point for the optics, 60 empty bands, spin-polarised): 2.0 min on 16 vCPUs (AMD EPYC).", "Together these used 2.3 vCPU-hours."]}}